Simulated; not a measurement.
{"formula": "GaPO4", "space_group": "P3_121", "property": "point defect", "of": {"defect": "Zn on Ga's site"}, "method": {"name": "HSE06 supercell at one k-point, with the atoms held where r²SCAN left them after a search in PBEsol, and corrected for its size", "program": "VASP 6.6.1, with our DFT code for the band gap and the permittivities, and pydefect 0.10.1 for the correction", "known_error": "Only two deep acceptors' levels were checked, which were 0.06 and 0.13 eV deeper than measured; it binds localised holes less deeply than our study in r²SCAN, by up to 2 eV in the widest gaps."}, "notes": ["Charges from +3 to −1 were calculated, in a supercell of 72 atoms whose images lie 9.8 Å apart. There, at one mean-value k-point, away from Γ, VASP relaxed 15 defect structures with PBEsol, and then, with r²SCAN, the best at each charge that the defect held. A relaxation stops, often at its first step in the second functional, once it is predicted to gain under 4 meV more in the first or 8 meV in the second, and that gain is counted. One that runs out of steps may have up to 50 meV left. The size correction (after Kumagai and Oba) uses a static permittivity of 5.5 to 5.6 by axis.", "No charge more negative than −1 was calculated, so any level at which this Zn takes electrons into its own s shell is missing. Only the nearest neighbours are listed, so longer bonds may be left out.", "The remaining notes are on the crystal's structure and ground state.", "The gap in r²SCAN is typically 20 to 30% too narrow, by our tests."], "caution": "Some of these results are doubtful; see the notes after them.", "structure": {"cell": {"a": 4.904, "c": 11.082}, "sites": [["Ga", "3a", 0.4561, 0, "1/3"], ["P", "3b", 0.4559, 0, "5/6"], ["O", "6c", 0.0886, 0.6808, 0.2746], ["O", "6c", 0.1343, 0.7259, 0.7951]], "relaxed_in": "r²SCAN", "starting_structure": "a measured one from the Crystallography Open Database"}, "values": {"host_band_gap_eV": 6.68, "stable_charges": [0, -1], "further_charges_may_be_stable": true, "transition_levels": [{"charges": "0/-1", "above_valence_band_eV": 1.23, "below_conduction_band_eV": 5.46}]}, "ground_state": {"method": "r²SCAN", "program": "our DFT code", "energy_above_hull_meV_per_atom": 0, "magnetic_order": "none"}, "notes_on_the_results": {"notes": ["VASP then ran HSE06 on two of the defect's structures and on the perfect cell, with the atoms held. Those are the states that were stable in r²SCAN or might become so, and the hybrid hasn't tested any other charge. The valence-band top is the perfect cell's highest level, moved by r²SCAN's step from its k-point to the true top, and the gap of 6.7 eV is HSE06's by our DFT code.", "As the Fermi level rises through the gap, the defect's charge goes from 0 to −1. (0/−1) lies 1.23 eV above the valence-band top and 5.46 eV below the conduction-band bottom. No positive state was found to be stable in the gap (but no starting structure put a second hole into the first one's distortion).", "Counting from the valence-band top, the study from r²SCAN's energies, in the same gap, has (0/−1) at 2.28 eV. That study's energy at a charge of 0 isn't plain r²SCAN's, whose self-interaction tends to spread a carrier. The trapped hole's energy is taken from its orbital, as calculated in the same structure without that carrier.", "At a charge of −1, it has 4 O at 1.93 Å, where Ga had 4 O at 1.82 Å. At a charge of 0, with one unpaired electron and 72% of the atoms' spin on one O, it has 4 O at 1.88 to 2.08 Å, where Ga had 4 O at 1.82 Å.", "With self-interaction taken out, the study in r²SCAN traps a hole 2.28 eV from the valence-band top, at a charge of 0. Methods can differ by half an eV or more on such a carrier, even on one structure.", "HSE06 often makes so wide a gap too narrow, by a few tenths of an eV or, in the widest, by over 2 eV, so levels may lie further from one edge or both than is given, and one just inside the true gap may be missed."]}, "run_times": {"this_property": ["Our DFT code, r²SCAN single point (18 atoms, 50 k-points): 16 s on 4 vCPUs (Intel Xeon).", "Our DFT code, HSE06 single point with band energies (18 atoms, 36 k-points, bands at 1 k-point): 44 s on 16 vCPUs (AMD EPYC).", "Our DFT code, r²SCAN single point with band energies (18 atoms, 108 k-points, bands at 4 k-points): 16 s on 4 vCPUs (AMD EPYC).", "Our DFT code, r²SCAN DFPT Γ-point phonons, permittivity and Born charges with their ground state (18 atoms, 50 k-points, further k-points of its own for the field's response): 2.3 min on 4 vCPUs (Intel Xeon Platinum 8259CL).", "pydefect, finite-size charge corrections, 27 runs: 2 to 3 s each on 4 vCPUs, summing to 60 s.", "Its runs, timed or not, include those on the perfect crystal, and the semilocal search for the defect's structures."]}}